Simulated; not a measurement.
{"formula": "Zr6NiIr5", "space_group": "Immm", "property": "plasma frequency and Fermi velocity", "method": {"name": "r²SCAN", "program": "The DFT code and BoltzTraP2 26.3.1", "known_error": "In our tests on 28 metals, its plasma frequencies missed the measured ones by 13% in the median and were mostly too high, most of all in the magnets Fe and FeSn, at 1.7 and 2.6 times the measured."}, "notes": ["BoltzTraP2 interpolated the bands from 5699 irreducible k-points. The sums over the Fermi surface are at 300 K, without spin–orbit coupling. The plasma frequency is Drude's, unscreened. All electrons are taken to have one mean free path λ, which isn't calculated. Correlations that make electrons heavier are left out."], "structure": {"cell": {"a": 4.559, "b": 6.723, "c": 13.781}, "sites": [["Zr", "4g", 0, 0.2404, 0], ["Zr", "8l", 0, 0.256, 0.3356], ["Ni", "2b", 0, 0.5, 0.5], ["Ir", "2c", 0.5, 0.5, 0], ["Ir", "4i", 0, 0, 0.1779], ["Ir", "4j", 0.5, 0, 0.3402]], "relaxed_in": "r²SCAN", "starting_structure": "a calculated one from the Alexandria database"}, "values": {"plasma_frequency_eV": 4.49, "rms_fermi_velocity_1e5_m_per_s": 4.77, "resistivity_times_mean_free_path_1e-16_ohm_m2": 12.3, "lowest_plasma_frequency_eV": 3.56, "highest_plasma_frequency_eV": 5.7, "resistivity_times_mean_free_path_along_best_axis_1e-16_ohm_m2": 7.6, "resistivity_times_mean_free_path_along_worst_axis_1e-16_ohm_m2": 19.2}, "ground_state": {"method": "r²SCAN", "program": "dft", "energy_above_hull_meV_per_atom": 99, "magnetic_order": "none"}, "notes_on_the_results": {"notes": ["The plasma frequency is 5.70 eV along b, 3.92 along c and 3.56 along a, with a root mean square of 4.49. On their own k-mesh, these sums have 0.60 states per eV and atom at the Fermi level.", "The resistivity times λ is 7.60 × 10⁻¹⁶ Ω m² along b, 16.5 along c and 19.2 along a, with a harmonic mean of 12.3.", "The remaining notes are on the crystal's structure and ground state.", "The crystal's relaxation began in space group C2/m with 12 atoms in the primitive cell, and ended within 0.03 Å of the higher symmetry of space group Immm."]}, "run_times": {"this_property": ["r²SCAN single point with band energies, 15 runs (12 atoms, 192 k-points): from 12 s (bands at 270 k-points) to 70 s (bands at 1,065 k-points) on 16 vCPUs, summing to 11 min.", "BoltzTraP2, band interpolation and Boltzmann transport, 4 runs (12 atoms, 8 bands): from 4 s (104 irreducible k-points) to 20 s (2,130 irreducible k-points) on 4 vCPUs (AMD EPYC), summing to 35 s.", "BoltzTraP2, band interpolation and Boltzmann transport (12 atoms, 8 bands, 5,699 irreducible k-points): 92 s on 32 vCPUs (AMD EPYC).", "Together these used 3.8 vCPU-hours."]}}